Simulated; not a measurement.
{"formula": "PdS6I2", "space_group": "P-1", "property": "relaxed structure and formation energy", "method": {"name": "r²SCAN+rVV10", "program": "dft", "known_error": "On crystals of molecules or chains in our tests, it missed measured formation enthalpies by 0.07 eV per atom and volumes by 3% on average. Its competing phases and elements may have used any of our builds. Put on one zero, their energies agreed within 0.13 meV per atom in nine of ten, but about one magnetic run in fifty ended in another state."}, "notes": ["A learned potential took the relaxation's first steps, and DFT finished it. No distortion of lower symmetry was looked for, except any that an order of spins or orbitals brings, so the crystal may be unstable against one.", "The values with spin–orbit coupling rest on a further run, with no atom moved. All the others leave it out.", "The hull is built from a list of measured and predicted phases of these elements, in the same method. Most of those were relaxed by a learned potential and then loosely by DFT, which in a few left the potential's cell as it was.", "In our tests the cohesive energies of 22 transition metals missed by 0.4 eV per atom on average, and a compound carries its elements' errors in proportion.", "A label such as S1 counts that element's sites, in the structure's order.", "Our list of phases has no other structure of this formula, so none was compared."], "caution": "Some of these results are doubtful; see the notes after them.", "values": {"formation_energy_eV_per_atom": -0.065, "energy_above_hull_meV_per_atom": 49, "cohesive_energy_eV_per_atom": 2.93, "band_gap_eV": 0.82, "gap_is_direct": false, "least_direct_gap_eV": 1.01, "density_g_per_cm3": 3.95, "volume_Å3_per_atom": 25.79, "magnetic_order": "none", "formation_energy_with_spin_orbit_eV_per_atom": -0.062, "band_gap_with_spin_orbit_eV": 0.78, "least_direct_gap_with_spin_orbit_eV": 0.97, "dimensions_of_bonding": 1, "is_polar": false, "nearest_neighbours_Å": {"S–S": 2.05, "Pd–S": 2.3, "Pd–I": 2.64}, "neighbours": {"Pd": "2 S at 2.30 Å (180° apart) and 4 I (2 at 2.64 and 2 at 3.49 Å) [PdS₂I₂ square, angles 83 to 97°; 2 more S at 3.43 Å]", "S1": "2 S at 2.05 and 2.13 Å (100° apart)", "S2": "2 S at 2.05 and 2.12 Å (99° apart)", "S3": "2 S at 2.12 and 2.13 Å and 1 Pd at 2.30 Å", "I": "2 Pd at 2.64 and 3.49 Å (91° apart)"}, "lowest_mixture_of_other_formulas": [{"formula": "S", "share_of_atoms": 0.444}, {"formula": "PdS2", "space_group": "Pbca", "share_of_atoms": 0.333, "formation_energy_eV_per_atom": -0.343, "structure_is_from": "the Materials Project"}, {"formula": "I2", "share_of_atoms": 0.222}], "energy_above_that_mixture_meV_per_atom": 49}, "structure": {"cell": {"a": 4.418, "b": 7.466, "c": 8.025, "alpha": 117.99, "beta": 89.27, "gamma": 96.34}, "sites": [["Pd", "1a", 0, 0, 0], ["S", "2i", 0.0729, 0.7602, 0.2699], ["S", "2i", 0.1178, 0.2623, 0.5057], ["S", "2i", 0.1392, 0.9916, 0.7189], ["I", "2i", 0.423, 0.3191, 0.1464]], "relaxed_in": "r²SCAN+rVV10", "before_relaxation": {"source": "a calculated one from the Open Quantum Materials Database", "space_group": "P-1", "cell": {"a": 4.803, "b": 7.562, "c": 8.079, "alpha": 117.55, "beta": 91.28, "gamma": 95.86}, "sites": [["Pd", "1a", 0, 0, 0], ["S", "2i", 0.0672, 0.7645, 0.2751], ["S", "2i", 0.1053, 0.2587, 0.5058], ["S", "2i", 0.1331, 0.9936, 0.7235], ["I", "2i", 0.3972, 0.3122, 0.1525]]}}, "notes_on_the_results": {"notes": ["Through its 2 S and 4 I, Pd shares edges with 2 Pd.", "The strongest bonds, judged by their lengths, form chains, and the shortest contact between those is Pd–I at 3.49 Å.", "The formation energy is relative to fcc Pd (ferromagnetic in r²SCAN+rVV10, unlike the real metal; the moments lower that metal by about 10 meV per Pd atom), orthorhombic S₈ and solid I₂.", "No moments survive from a start with parallel spins.", "The band gap is indirect, from a point near k = (0.02, 0.46, −0.14) to the zone-boundary point k = (0.5, −0.5, 0). The least direct gap lies at the zone-boundary point k = (0.5, −0.5, 0). Here k is in the reciprocal axes of the conventional cell.", "In our tests on compounds of Rh, Ir, Pd, Pt or Au with oxygen or a halogen, so narrow a gap in r²SCAN+rVV10 was typically 45 to 65% narrower than HSE06's, which may itself be too wide."]}, "run_times": {"relaxation_and_ground_state": ["The learned potential PET-MAD, first guess at the structure, which DFT may not use (9 atoms): 7 s on 4 vCPUs (AMD EPYC).", "r²SCAN+rVV10 single point, 2 runs (9 atoms): 7 s (45 k-points, spin-polarised) and 11 s (240 k-points) on 16 vCPUs (Intel Xeon).", "r²SCAN+rVV10 single point (9 atoms, 54 k-points): 12 s on 4 vCPUs (Intel Xeon).", "r²SCAN+rVV10 relaxation, 2 runs (9 atoms): 13 s (180 k-points, 2 steps) and 23 s (80 k-points, 9 steps) on 16 vCPUs (Intel Xeon).", "r²SCAN+rVV10 single point with band energies, 3 runs (9 atoms, 96 k-points): from 9 s (bands at 15 k-points) to 16 s (bands at 288 k-points) on 16 vCPUs (Intel Xeon), summing to 38 s.", "r²SCAN+rVV10+SOC single point with band energies (9 atoms, 54 k-points, bands at 14 k-points): 11 s on 16 vCPUs (Intel Xeon).", "Together these used 29 vCPU-minutes."]}}